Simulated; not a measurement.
{"formula": "Ti3Ru4Ge", "space_group": "Pmmm", "property": "plasma frequency and Fermi velocity", "method": {"name": "r²SCAN", "program": "The DFT code and BoltzTraP2 26.3.1", "known_error": "In our tests on 28 metals, its plasma frequencies missed the measured ones by 13% in the median and were mostly too high, most of all in the magnets Fe and FeSn, at 1.7 and 2.6 times the measured."}, "notes": ["BoltzTraP2 interpolated the bands from 784 irreducible k-points. The sums over the Fermi surface are at 300 K, without spin–orbit coupling. The plasma frequency is Drude's, unscreened. All electrons are taken to have one mean free path λ, which isn't calculated. Correlations that make electrons heavier are left out."], "values": {"plasma_frequency_eV": 2.37, "rms_fermi_velocity_1e5_m_per_s": 4.68, "resistivity_times_mean_free_path_1e-16_ohm_m2": 43.0, "lowest_plasma_frequency_eV": 1.96, "highest_plasma_frequency_eV": 2.93, "resistivity_times_mean_free_path_along_best_axis_1e-16_ohm_m2": 29.6, "resistivity_times_mean_free_path_along_worst_axis_1e-16_ohm_m2": 61.0}, "structure": {"cell": {"a": 3.072, "b": 4.281, "c": 8.603}, "sites": [["Ti", "1a", 0, 0, 0], ["Ti", "2r", 0, 0.5, 0.2546], ["Ru", "1f", 0.5, 0.5, 0], ["Ru", "1h", 0.5, 0.5, 0.5], ["Ru", "2s", 0.5, 0, 0.2517], ["Ge", "1c", 0, 0, 0.5]], "relaxed_in": "r²SCAN", "starting_structure": "a calculated one from the Alexandria database"}, "ground_state": {"method": "r²SCAN", "program": "dft", "energy_above_hull_meV_per_atom": 47, "magnetic_order": "none"}, "notes_on_the_results": {"notes": ["The plasma frequency is 2.93 eV along a, 2.11 along b and 1.96 along c, with a root mean square of 2.37. On their own k-mesh, these sums have 0.14 states per eV and atom at the Fermi level.", "The resistivity times λ is 29.6 × 10⁻¹⁶ Ω m² along a, 50.8 along b and 61.0 along c, with a harmonic mean of 43.0."]}, "run_times": {"this_property": ["r²SCAN single point with band energies (8 atoms, 420 k-points, bands at 120 k-points): 18 s on 4 vCPUs (AMD EPYC).", "r²SCAN single point with band energies, 4 runs (8 atoms, 420 k-points): from 9 s (bands at 315 k-points) to 11 s (bands at 784 k-points) on 16 vCPUs (AMD EPYC), summing to 39 s.", "BoltzTraP2, band interpolation and Boltzmann transport, 3 runs (8 atoms, 5 bands): from 4 s (120 irreducible k-points) to 5 s (784 irreducible k-points) on 4 vCPUs (AMD EPYC), summing to 14 s.", "Together these used 13 vCPU-minutes."]}}